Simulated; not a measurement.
{"material": "amorphous SiO₂/largely crystalline HfO₂ with an oxide layer of 50% Tm and 50% Zr", "family": "dipole layers between amorphous silica and largely crystalline hafnia", "design": {"dopant": "Tm", "codopant": "Zr", "share": 50}, "added_cations_1e14_per_cm2": {"Tm": 3.63, "Zr": 3.63}, "method": "Learned potentials made this structure. NEP89 quenched the two films, and PET-MAD relaxed them, and then, with every mass set to 25 u, melted the middle of the stack at 5000 K, held it at 3200 K for 4.5 ps, cooled it to 1400 K in 9 ps and then to 100 K, and relaxed it. r²SCAN in our DFT code at 500 eV (PAW, Γ point, dipole correction) then relaxed it for up to 12 steps, towards 0.12 eV/Å. Atoms tagged 0 stayed where the potentials put them, and those tagged 2 moved as one body. The undoped stacks' and crystalline oxides' values were calculated beforehand in our DFT code, with the same PAW files. A threshold shift is the vacuum step of a blank, which is the same stack with a layer of HfO₂, less this stack's. The learned potential is poor for open 4f shells, so it melted Lu in place of Tm, and only the DFT relaxation tells the two apart. There Tm is trivalent, with its 4f electrons held in the core, so their levels are left out of the gap.", "check_against_measurements": "This method missed its check: for six elements, differences between mean shifts were 0.32 V off, where 0.25 was allowed and predicting no change gives 0.44. That supports a large change's direction, and not its size. The other quantities are unchecked. No measured shift was compared for Tm. No measured shift was compared for Zr.", "limits": "There is no silicon channel, gate metal or fixed charge, and the layer was put at the interface by hand. The potentials have no explicit long-range electrostatics. PET-MAD's energies favour large dipoles more than r²SCAN's do, so it probably exaggerates differences between layers. The slab's free faces can set its gap. The melt's height is fixed by an assumed volume for each oxide, which the added thickness mostly repeats.", "note": "This is one small glass. Its step scatters from glass to glass by 0.6 to 1.2 V, depending on the layer, so only the mean of many is a prediction. A state's shares are as our DFT code divides it among the atoms, and another division would give other shares.", "caution": "Some of these results are doubtful; see the notes after them.", "zero_of_the_shifts": "The blank only adds HfO₂ to HfO₂, which should shift nothing, yet its vacuum step lies 0.26 ± 0.05 V from that of the stack with no layer, for an unknown cause. So the zero of these shifts is unsure by about that much, and those from the blank were mostly more negative than the measured ones. This layer's mean shift is negative from the blank and positive from the stack with no layer, so the calculation doesn't show which way it moves a threshold.", "threshold_shift_of_all_cells_V": {"mean": -0.135, "standard_error": 0.071, "cells": 128, "mean_from_the_stack_with_no_layer": 0.13}, "r2SCAN": {"vacuum_step_hafnia_less_silica_eV": -1.966, "slab_gap_eV": 3.966, "highest_filled_state_shares": {"Si": 0.03, "O": 0.95, "Hf": 0.0, "Zr": 0.0, "Tm": 0.01}, "lowest_empty_state_shares": {"Si": 0.0, "O": 0.4, "Hf": 0.58, "Zr": 0.02, "Tm": 0.0}, "threshold_shift_V": 0.125, "largest_force_left_eV_per_angstrom": 1.266, "dopants": {"Tm": {"effective_coordination_number": 4.77, "oxygen_bond_angstrom": 2.188, "share_of_its_oxygens_on_Si": 0.72, "share_of_its_oxygens_on_Hf": 0.44}, "Zr": {"effective_coordination_number": 5.2, "oxygen_bond_angstrom": 2.071, "share_of_its_oxygens_on_Si": 0.47, "share_of_its_oxygens_on_Hf": 0.41}}, "Si_O_Si_bridges": 38, "oxygens_on_one_Si": 21, "O_O_bonds": 0}, "structure_from_the_learned_potentials": {"cell_angstrom": [10.5, 10.5, 29.0], "elements": "Si O O O O Si Si O O O Si O Si O O Si Si O Si Si O O O O O O O Si O O Si O O O O O O O Si O Si Si O O Si O Si O O O O Si O O O O Si O O O Si O O Si O O Si O O Si Si Si O O O O Hf O O Hf Hf O O O O O Hf O O O O O Hf O O O Hf O O O O O O Hf O O Hf Hf Hf O O O O O Hf O O Hf Hf Hf O O Hf O O Hf O O O O Hf Hf O O Hf O Hf O Hf Hf O Hf Hf O Zr O O O O O O Tm O O O O O Zr O Zr Tm Tm O O Tm Zr", "tags": "1111101001001000110101010100110100111100100110101001001000011110010110111121112112111211121211222122111121221212211111122222212121221122221222221111111111111111111111", "positions_angstrom": [[8.545, 0.557, 12.008], [10.145, 7.214, 13.636], [9.936, 10.202, 11.895], [8.402, 1.136, 10.517], [7.209, 2.477, 20.013], [1.683, 9.349, 5.782], [9.152, 6.887, 9.515], [3.358, 4.165, 8.378], [4.925, 0.256, 5.54], [8.069, 7.902, 10.19], [9.61, 0.079, 5.967], [5.833, 0.377, 8.007], [4.754, 2.53, 10.656], [0.012, 7.313, 8.659], [5.95, 8.423, 5.211], [5.747, 9.278, 8.277], [7.802, 2.458, 9.796], [4.399, 4.068, 10.895], [7.364, 8.308, 6.055], [2.63, 0.234, 13.643], [2.105, 6.207, 7.626], [10.499, 4.653, 12.75], [8.967, 1.576, 5.789], [8.666, 1.735, 13.152], [4.511, 8.769, 7.331], [5.644, 8.81, 9.794], [7.072, 8.589, 7.638], [4.584, 9.181, 5.737], [5.065, 2.694, 14.85], [2.023, 10.378, 12.191], [1.116, 0.447, 8.088], [4.783, 1.773, 12.08], [8.209, 4.13, 6.479], [3.106, 8.949, 5.059], [1.828, 7.876, 16.768], [4.217, 5.864, 12.637], [6.198, 2.47, 9.944], [1.889, 10.15, 15.005], [8.014, 2.541, 6.711], [8.266, 6.064, 8.379], [1.837, 6.233, 16.594], [0.682, 6.831, 7.254], [0.907, 7.991, 6.176], [0.611, 2.021, 11.606], [6.51, 7.734, 10.677], [1.533, 2.036, 8.072], [9.211, 7.99, 14.785], [8.243, 2.182, 8.283], [1.394, 4.943, 9.725], [2.145, 10.183, 7.094], [6.48, 2.259, 6.303], [0.795, 0.424, 11.267], [10.131, 0.107, 7.524], [10.202, 5.732, 6.598], [7.019, 0.088, 12.371], [7.892, 6.78, 5.886], [8.597, 5.654, 6.829], [3.987, 2.076, 7.112], [8.492, 9.428, 5.647], [9.752, 6.225, 10.943], [7.473, 4.748, 13.996], [3.596, 6.355, 9.949], [8.551, 3.751, 10.32], [5.31, 1.259, 6.744], [0.48, 10.253, 5.088], [3.588, 1.908, 9.704], [3.064, 2.584, 8.311], [1.07, 0.077, 9.696], [6.17, 8.075, 12.201], [2.675, 5.5, 8.946], [4.571, 5.658, 11.084], [9.646, 6.059, 12.598], [2.997, 5.908, 15.523], [1.069, 8.44, 19.34], [1.989, 9.283, 22.127], [10.036, 8.842, 15.855], [0.174, 9.166, 17.687], [5.476, 8.004, 15.386], [8.988, 9.283, 22.125], [7.471, 9.19, 18.733], [3.516, 4.069, 18.473], [3.74, 8.957, 23.94], [7.246, 7.8, 20.192], [7.265, 2.915, 16.922], [9.051, 10.491, 18.261], [1.985, 1.311, 21.925], [6.551, 6.652, 16.472], [0.198, 5.747, 20.205], [3.808, 5.242, 20.246], [5.488, 4.032, 22.126], [5.102, 2.704, 18.567], [8.989, 4.035, 22.129], [5.443, 6.751, 19.769], [6.45, 0.509, 15.004], [3.738, 1.264, 23.88], [0.237, 6.516, 23.89], [3.74, 10.396, 22.409], [6.079, 7.873, 17.999], [7.239, 6.515, 23.885], [1.99, 4.035, 22.124], [6.24, 5.258, 14.997], [7.316, 0.005, 20.313], [3.811, 0.261, 20.219], [5.619, 1.156, 19.801], [0.241, 3.705, 23.939], [9.1, 7.941, 18.403], [5.488, 7.811, 23.516], [0.238, 10.398, 22.41], [6.957, 3.903, 18.618], [7.237, 3.705, 23.941], [2.35, 5.747, 18.116], [0.238, 8.959, 23.939], [8.986, 1.311, 21.929], [3.87, 0.51, 16.595], [2.103, 1.567, 16.16], [5.452, 5.32, 18.063], [2.26, 1.833, 14.047], [8.986, 1.416, 19.71], [8.857, 6.435, 19.737], [8.988, 7.811, 23.516], [8.99, 6.562, 21.931], [3.74, 6.515, 23.888], [5.488, 2.56, 23.515], [5.486, 1.31, 21.929], [0.238, 1.265, 23.882], [2.005, 0.945, 19.705], [7.237, 8.956, 23.94], [3.839, 7.831, 19.795], [5.486, 6.558, 21.932], [0.186, 0.464, 20.334], [8.989, 2.56, 23.515], [1.988, 7.812, 23.519], [9.422, 3.007, 18.59], [7.198, 5.251, 20.261], [0.239, 5.15, 22.416], [5.49, 9.282, 22.123], [3.739, 5.149, 22.414], [7.239, 1.264, 23.886], [2.076, 6.875, 19.861], [7.239, 5.147, 22.414], [1.987, 6.562, 21.934], [1.989, 2.56, 23.511], [7.24, 10.398, 22.412], [3.738, 3.706, 23.939], [9.536, 3.97, 16.754], [1.389, 0.405, 17.79], [8.705, 4.052, 14.836], [4.088, 9.982, 13.848], [8.244, 5.378, 17.897], [0.254, 2.526, 15.887], [6.686, 3.757, 13.015], [10.451, 2.723, 13.732], [6.028, 6.192, 10.552], [0.424, 5.42, 16.466], [8.281, 6.952, 15.666], [3.076, 3.235, 16.685], [8.092, 5.878, 13.022], [5.651, 1.594, 16.459], [2.296, 2.798, 19.347], [6.281, 1.861, 13.38], [3.52, 9.011, 15.858], [4.223, 4.692, 14.33], [6.151, 0.213, 18.094], [8.15, 8.924, 14.044], [0.052, 3.892, 10.707], [6.219, 9.173, 13.78]]}, "structure_after_r2SCAN": {"cell_angstrom": [10.5, 10.5, 29.0], "elements": "Si O O O O Si Si O O O Si O Si O O Si Si O Si Si O O O O O O O Si O O Si O O O O O O O Si O Si Si O O Si O Si O O O O Si O O O O Si O O O Si O O Si O O Si O O Si Si Si O O O O Hf O O Hf Hf O O O O O Hf O O O O O Hf O O O Hf O O O O O O Hf O O Hf Hf Hf O O O O O Hf O O Hf Hf Hf O O Hf O O Hf O O O O Hf Hf O O Hf O Hf O Hf Hf O Hf Hf O Zr O O O O O O Tm O O O O O Zr O Zr Tm Tm O O Tm Zr", "tags": "1111101001001000110101010100110100111100100110101001001000011110010110111121112112111211121211222122111121221212211111122222212121221122221222221111111111111111111111", "positions_angstrom": [[9.056, 0.554, 11.96], [10.455, 6.994, 13.573], [10.452, 10.215, 11.882], [8.963, 1.303, 10.512], [7.82, 2.412, 19.839], [1.683, 9.349, 5.782], [9.15, 6.902, 9.492], [3.358, 4.165, 8.378], [4.925, 0.256, 5.54], [8.132, 7.992, 10.15], [9.61, 0.079, 5.967], [5.833, 0.377, 8.007], [4.92, 2.401, 10.601], [0.012, 7.313, 8.659], [5.95, 8.423, 5.211], [5.747, 9.278, 8.277], [7.912, 2.375, 9.843], [4.995, 3.946, 10.466], [7.364, 8.308, 6.055], [3.452, 0.869, 13.302], [2.105, 6.207, 7.626], [10.61, 4.548, 12.52], [8.967, 1.576, 5.789], [9.12, 1.647, 13.162], [4.511, 8.769, 7.331], [5.656, 8.846, 9.804], [7.072, 8.589, 7.638], [4.584, 9.181, 5.737], [5.614, 2.493, 14.756], [2.641, 10.74, 12.024], [1.116, 0.447, 8.088], [4.765, 1.831, 12.112], [8.209, 4.13, 6.479], [3.106, 8.949, 5.059], [2.37, 7.962, 16.532], [4.466, 5.356, 12.516], [6.425, 1.943, 10.27], [2.572, 10.657, 14.63], [8.014, 2.541, 6.711], [8.266, 6.064, 8.379], [2.403, 6.3, 16.421], [0.682, 6.831, 7.254], [0.907, 7.991, 6.176], [0.957, 2.1, 11.549], [6.579, 7.785, 10.64], [1.533, 2.036, 8.072], [9.604, 7.865, 14.694], [8.243, 2.182, 8.283], [1.392, 4.966, 9.736], [2.145, 10.183, 7.094], [6.48, 2.259, 6.303], [1.242, 0.518, 11.224], [10.131, 0.107, 7.524], [10.202, 5.732, 6.598], [7.532, -0.003, 12.204], [7.892, 6.78, 5.886], [8.597, 5.654, 6.829], [3.987, 2.076, 7.112], [8.492, 9.428, 5.647], [9.754, 6.203, 10.865], [7.771, 4.608, 13.951], [3.704, 6.2, 9.971], [8.411, 3.804, 10.282], [5.31, 1.259, 6.744], [0.48, 10.253, 5.088], [3.687, 1.883, 9.676], [3.064, 2.584, 8.311], [1.288, 0.059, 9.659], [6.271, 8.094, 12.177], [2.675, 5.5, 8.946], [4.811, 5.469, 10.954], [9.796, 5.967, 12.487], [3.524, 6.015, 15.319], [1.822, 8.538, 19.118], [2.631, 9.224, 21.952], [10.513, 8.718, 15.693], [0.741, 9.141, 17.489], [5.777, 8.128, 15.256], [9.629, 9.224, 21.951], [8.089, 9.104, 18.563], [4.107, 4.067, 18.29], [4.381, 8.898, 23.765], [7.876, 7.734, 20.028], [7.884, 2.875, 16.816], [9.632, 10.449, 18.063], [2.627, 1.251, 21.751], [6.72, 6.658, 16.222], [0.865, 5.755, 20.029], [4.418, 5.172, 20.063], [6.13, 3.972, 21.951], [5.688, 2.684, 18.434], [9.631, 3.976, 21.954], [6.072, 6.701, 19.619], [7.146, 0.462, 14.873], [4.38, 1.205, 23.705], [0.879, 6.457, 23.716], [4.382, 10.337, 22.234], [6.648, 7.82, 17.866], [7.88, 6.456, 23.71], [2.631, 3.976, 21.949], [6.501, 5.088, 14.899], [7.934, -0.067, 20.133], [4.438, 0.2, 20.047], [6.228, 1.098, 19.63], [0.883, 3.646, 23.764], [9.786, 7.908, 18.321], [6.13, 7.751, 23.341], [0.879, 10.339, 22.235], [7.538, 3.872, 18.497], [7.879, 3.646, 23.766], [2.999, 5.84, 17.931], [0.879, 8.899, 23.764], [9.628, 1.252, 21.754], [4.436, 0.643, 16.55], [2.688, 1.763, 16.036], [6.026, 5.294, 17.892], [2.948, 2.402, 13.947], [9.605, 1.361, 19.527], [9.493, 6.368, 19.572], [9.629, 7.752, 23.342], [9.631, 6.503, 21.757], [4.382, 6.456, 23.713], [6.13, 2.5, 23.34], [6.128, 1.251, 21.754], [0.88, 1.206, 23.707], [2.622, 0.76, 19.427], [7.878, 8.897, 23.765], [4.49, 7.796, 19.773], [6.128, 6.499, 21.757], [0.818, 0.416, 20.139], [9.63, 2.5, 23.34], [2.629, 7.753, 23.345], [10.06, 2.933, 18.441], [7.792, 5.198, 20.12], [0.88, 5.091, 22.242], [6.131, 9.222, 21.949], [4.381, 5.089, 22.24], [7.881, 1.204, 23.712], [2.705, 6.91, 19.7], [7.881, 5.088, 22.239], [2.629, 6.503, 21.76], [2.63, 2.5, 23.337], [7.881, 10.338, 22.238], [4.38, 3.646, 23.765], [10.079, 4.007, 16.638], [1.97, 0.34, 17.49], [9.117, 4.078, 14.773], [4.839, 10.476, 13.659], [8.929, 5.29, 17.862], [0.818, 2.6, 15.781], [7.168, 3.506, 12.938], [10.84, 2.758, 13.64], [6.169, 6.244, 10.482], [0.979, 5.498, 16.358], [8.529, 6.983, 15.616], [3.698, 3.495, 16.383], [8.264, 5.826, 13.005], [6.37, 1.506, 16.342], [2.916, 2.602, 18.917], [6.581, 1.674, 13.183], [3.905, 9.286, 15.586], [4.336, 4.273, 14.307], [6.764, 0.14, 17.936], [8.654, 8.826, 13.839], [-0.0, 3.752, 10.491], [6.747, 9.155, 13.704]]}, "notes_on_the_results": {"known_limit": "Where our DFT code holds a lanthanide's 4f shell in the core, it uses pslibrary's PAW files with an added f projector. That projector was set by agreement with VASP, so a repeat in VASP isn't wholly independent. "}, "run_times": ["melt and quench of 2 cells with the learned potential PET-MAD, 64 runs (166 atoms): 2,627 to 6,850 s each on 4 vCPUs (AMD EPYC, Intel Xeon).", "r²SCAN relaxation in our DFT code, 128 runs (166 atoms): 137 to 1,995 s each on 16 vCPUs (AMD EPYC, Intel Xeon).", "HSE06 single point in our DFT code, 4 runs (166 atoms): 693 to 1,357 s each on 16 vCPUs (AMD EPYC, Intel Xeon)."]}